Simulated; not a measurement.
{"formula": "C4H8N2OS", "space_group": "P2_1/c", "property": "orbital make-up of the electronic states", "method": {"name": "r²SCAN+rVV10, with Löwdin's projections of the states", "program": "our DFT code", "known_error": "In our tests on 61 crystals, our DFT code and VASP agreed within 0.05 eV on a centre and 1 point on a share nine times in ten, but another choice of orbitals often changes a share by 10 to 60% of itself, and typically moves a centre by 0.1 eV, or by 0.3 for an early metal's d and 0.7 for a metal's p."}, "notes": ["Our DFT code projects the states on free atoms' orbitals, made orthogonal by Löwdin's method, and our own script averages over energy, so counts and shares are approximate.", "A shell's centre is the mean energy of the middle 80% of its filled states, over all its element's atoms, and its marks are the means around their 10% and 90% points. Its count includes its share of the bonds, so a formally empty shell has one too.", "Energies are from the valence-band top, and states are counted down to −12 eV. A shell may have gaps between its marks, so its centre is a mean and needn't be a level. Weight in a distant band can pull a mark far out, and the centre too.", "The shares of the highest filled and the lowest empty state are means over any states that are degenerate with them. Those within 0.3 eV can differ, since a flatter band nearby can outweigh that state.", "The rest of the states lies in shells that aren't named, such as most elements' outer s, or in no orbital, as between the atoms.", "The remaining notes are on the crystal's structure and ground state.", "In a crystal of molecules, the gap in r²SCAN+rVV10 was typically 35 to 45% narrower than by G₀W₀ in our tests."], "caution": "Some of these results are doubtful; see the notes after them.", "values": {"filled_shells": {"C 2p": {"electrons_per_atom": 2.6, "centre_eV": -5.3, "lower_mark_eV": -9.4, "upper_mark_eV": -3.1}, "H 1s": {"electrons_per_atom": 0.6, "centre_eV": -6.09, "lower_mark_eV": -10.6, "upper_mark_eV": -3.1}, "O 2p": {"electrons_per_atom": 4.6, "centre_eV": -3.97, "lower_mark_eV": -7.8, "upper_mark_eV": -1.5}, "N 2p": {"electrons_per_atom": 3.8, "centre_eV": -6.12, "lower_mark_eV": -10.3, "upper_mark_eV": -1.3}, "S 3p": {"electrons_per_atom": 4.4, "centre_eV": -1.06, "lower_mark_eV": -4.5, "upper_mark_eV": -0.1}}, "shares_within_0.3_eV_of_the_valence_band_top_percent": {"S 3p": 85, "N 2p": 7, "C 2p": 3, "O 2p": 1, "H 1s": 1, "the rest": 3}, "shares_within_0.3_eV_of_the_conduction_band_bottom_percent": {"C 2p": 51, "O 2p": 14, "N 2p": 12, "S 3p": 12, "H 1s": 5, "the rest": 6}, "shares_of_the_highest_filled_state_percent": {"S 3p": 86, "N 2p": 6, "C 2p": 3, "O 2p": 2, "H 1s": 1, "the rest": 2}, "shares_of_the_lowest_empty_state_percent": {"C 2p": 50, "O 2p": 13, "N 2p": 13, "S 3p": 12, "H 1s": 6, "the rest": 6}}, "structure": {"cell": {"a": 4.746, "b": 14.379, "c": 9.406, "beta": 108.87}, "sites": [["C", "4e", -0.0381, 0.1305, 0.4479], ["C", "4e", 0.0864, 0.1914, 0.3508], ["C", "4e", 0.2991, 0.236, 0.9385], ["C", "4e", 0.3754, 0.6107, 0.6006], ["H", "4e", 0.0895, 0.7291, 0.2348], ["H", "4e", 0.1464, 0.6717, 0.9872], ["H", "4e", 0.2021, 0.5815, 0.1208], ["H", "4e", 0.1386, 0.0902, 0.5273], ["H", "4e", 0.1417, 0.5357, 0.4168], ["H", "4e", 0.2004, 0.1501, 0.2881], ["H", "4e", 0.3892, 0.6213, 0.3899], ["H", "4e", 0.3725, 0.2011, 0.7423], ["O", "4e", 0.3526, 0.2232, 0.0741], ["N", "4e", 0.2954, 0.587, 0.4575], ["N", "4e", 0.4277, 0.1841, 0.8534], ["S", "4e", 0.2551, 0.5577, 0.7299]], "relaxed_in": "r²SCAN+rVV10", "starting_structure": "a measured one from the Crystallography Open Database"}, "ground_state": {"method": "r²SCAN+rVV10", "program": "our DFT code", "energy_above_hull_meV_per_atom": 107, "magnetic_order": "none"}, "notes_on_the_results": {"notes": ["What a shell has below the lowest energy that is counted, as in the 2s bands of N, O and F, is left out, so its count can be short. That limit may run through a band here, so the marks and centres of H 1s and N 2p may depend on it.", "The remaining notes are on the crystal's structure and ground state.", "Its volume ends 8% smaller and its cell's a ends 7% shorter than in the measured structure from which it began. The calculation leaves out thermal and zero-point expansion."]}, "run_times": {"this_property": ["Our DFT code, r²SCAN+rVV10 single point with density of states (64 atoms, 54 k-points, 336-point k-mesh for the density of states): 2.4 min on 16 vCPUs (AMD EPYC)."]}}